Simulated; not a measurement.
{"formula": "BaCo(CO3)F2", "space_group": "P6_3", "property": "band gap", "method": {"name": "HSE06, without phonons or spin–orbit coupling", "program": "dft", "known_error": "In our tests on 44 magnetic insulators of 3d metals, HSE06 missed the measured gap, mostly an edge of absorption, by 0.7 eV on average, and was usually too wide."}, "notes": ["Whether the gap is direct is judged in the zone of the magnetic cell, which is twice as large as the crystal's primitive cell and folds its bands.", "Excitations within a partly filled d shell can absorb light far below this gap.", "The remaining notes are on the crystal's structure and ground state.", "r²SCAN+U can choose the wrong magnetic order, or give one to a crystal that really has none.", "With a U, an order of the d orbitals can distort a crystal far more than it really does."], "structure": {"cell": {"a": 4.866, "c": 9.827}, "sites": [["Ba", "2a", 0, 0, 0], ["Co", "2b", "1/3", "2/3", 0.248], ["C", "2b", "1/3", "2/3", 0.7585], ["O", "6c", 0.1082, 0.3768, 0.7583], ["F", "2b", "1/3", "2/3", 0.0482], ["F", "2b", "1/3", "2/3", 0.4575]], "relaxed_in": "r²SCAN+U (U = 2.3 eV on Co)", "starting_structure": "a calculated one from the Open Quantum Materials Database"}, "values": {"band_gap_eV": 5.05, "gap_type": "indirect", "least_direct_gap_eV": 5.1, "sizes_of_the_largest_moments_within_atomic_spheres_μB": {"Co": 2.58}}, "ground_state": {"method": "r²SCAN+U", "program": "dft", "energy_above_hull_meV_per_atom": 11, "band_gap_eV": 3.93, "magnetic_order": "antiferromagnetic"}, "notes_on_the_results": {"notes": ["The remaining notes are on the crystal's structure and ground state.", "The crystal's relaxation began in space group P6_3/m with 16 atoms in the primitive cell, and didn't keep that symmetry."]}, "run_times": {"this_property": ["HSE06 single point with band energies (32 atoms, 16 k-points, bands at 4 k-points, spin-polarised): 1.9 min on 16 vCPUs (AMD EPYC)."]}}